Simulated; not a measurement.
{"series": "Responses to fields and strains: HfO2 with 2 Ti on cation sites, in a cell of 32 formula units, as a (111) film", "what_changes": "the strain", "about": "These values are gathered from the members' own records, and the series may have further members that aren't given here. A pair of members is compared in the methods that have both. The methods disagree on it if two put it in opposite orders, each by more than any stated margin, and it's otherwise too close to tell if one is within that margin. Signs are counted likewise. A percentage is null where the mean size is within the margin. Agreement between methods doesn't show that they're right.", "quantities": [{"quantity": "the polar phase's static permittivity normal to the film", "methods_and_checks": ["DFT, for one domain at 0 K, from structures that the learned potential PET-MAD proposed. Each functional has its own relaxations. Against measurements, the static permittivity of stress-free cells in r²SCAN+rVV10 had errors of −31 to +145% (8 values) in HfO2 and its alloys and −11 to +27% (6 values) in ZrO2 and its alloys."], "agreement": {"margin": 0.3, "all methods": {"on_each_pair's_order": {"agree": 12, "disagree": 0, "too_close_to_tell": 9}}, "LDA against r²SCAN+rVV10": {"on_each_pair's_order": {"agree": 13, "disagree": 0, "too_close_to_tell": 8}, "mean_difference": -0.229, "mean_absolute_difference_as_percent_of_the_mean_size": 1.0}, "r²SCAN against r²SCAN+rVV10": {"on_each_pair's_order": {"agree": 8, "disagree": 0, "too_close_to_tell": 7}, "mean_difference": 0.933, "mean_absolute_difference_as_percent_of_the_mean_size": 4.0}, "PBEsol against r²SCAN+rVV10": {"on_each_pair's_order": {"agree": 7, "disagree": 0, "too_close_to_tell": 8}, "mean_difference": 1.47, "mean_absolute_difference_as_percent_of_the_mean_size": 6.3}}}, {"quantity": "the polar phase's e33, in C/m²", "methods_and_checks": ["DFT, for one domain at 0 K, from structures that the learned potential PET-MAD proposed. Each functional has its own relaxations. Signs are for an axis along the polarisation, as counted from the fluorite structure. This quantity wasn't checked against measurements in HfO2 or ZrO2."], "agreement": {"margin": 0.015, "all methods": {"on_each_pair's_order": {"agree": 14, "disagree": 7}}, "LDA against r²SCAN+rVV10": {"on_each_pair's_order": {"agree": 16, "disagree": 4, "too_close_to_tell": 1}, "mean_difference": 0.157, "mean_absolute_difference_as_percent_of_the_mean_size": 12.8}, "r²SCAN against r²SCAN+rVV10": {"on_each_pair's_order": {"agree": 12, "disagree": 2, "too_close_to_tell": 1}, "mean_difference": 0.07, "mean_absolute_difference_as_percent_of_the_mean_size": 7.3}, "PBEsol against r²SCAN+rVV10": {"on_each_pair's_order": {"agree": 14, "disagree": 0, "too_close_to_tell": 1}, "mean_difference": 0.0867, "mean_absolute_difference_as_percent_of_the_mean_size": 4.9}}}, {"quantity": "the polar phase's d33 with its plane clamped, in pm/V", "methods_and_checks": ["DFT, for one domain at 0 K, from structures that the learned potential PET-MAD proposed. Each functional has its own relaxations. Signs are for an axis along the polarisation, as counted from the fluorite structure. This quantity wasn't checked against measurements in HfO2 or ZrO2."], "agreement": {"margin": 0.05, "all methods": {"on_each_pair's_order": {"agree": 17, "disagree": 2, "too_close_to_tell": 2}}, "LDA against r²SCAN+rVV10": {"on_each_pair's_order": {"agree": 20, "disagree": 0, "too_close_to_tell": 1}, "mean_difference": 0.629, "mean_absolute_difference_as_percent_of_the_mean_size": 40.9}, "r²SCAN against r²SCAN+rVV10": {"on_each_pair's_order": {"agree": 11, "disagree": 1, "too_close_to_tell": 3}, "mean_difference": -0.438, "mean_absolute_difference_as_percent_of_the_mean_size": 25.5}, "PBEsol against r²SCAN+rVV10": {"on_each_pair's_order": {"agree": 14, "disagree": 0, "too_close_to_tell": 1}, "mean_difference": 0.153, "mean_absolute_difference_as_percent_of_the_mean_size": 8.9}}}, {"quantity": "the tetragonal phase's static permittivity normal to the film, with its fourfold axis at about 55° to the film's normal", "methods_and_checks": ["DFT, for one domain at 0 K, from structures that the learned potential PET-MAD proposed. Each functional has its own relaxations. Against measurements, the static permittivity of stress-free cells in r²SCAN+rVV10 had errors of −31 to +145% (8 values) in HfO2 and its alloys and −11 to +27% (6 values) in ZrO2 and its alloys."], "agreement": {"margin": 0.4, "all methods": {"on_each_pair's_order": {"agree": 17, "disagree": 3, "too_close_to_tell": 1}}, "r²SCAN against r²SCAN+rVV10": {"on_each_pair's_order": {"agree": 19, "disagree": 2}, "mean_difference": -0.743, "mean_absolute_difference_as_percent_of_the_mean_size": 9.3}, "PBEsol against r²SCAN+rVV10": {"on_each_pair's_order": {"agree": 20, "disagree": 1}, "mean_difference": 2.03, "mean_absolute_difference_as_percent_of_the_mean_size": 9.2}, "LDA against r²SCAN+rVV10": {"on_each_pair's_order": {"agree": 14, "disagree": 0, "too_close_to_tell": 1}, "mean_difference": -3.55, "mean_absolute_difference_as_percent_of_the_mean_size": 11.5}}}, {"quantity": "the monoclinic phase's static permittivity normal to the film, with its long axis (when stress-free) at about 55° to the film's normal, its twofold axis at about 55° to the film's normal and the normal within its acute angle"}, {"quantity": "the monoclinic phase's static permittivity normal to the film, with its long axis (when stress-free) at about 55° to the film's normal, its twofold axis at about 55° to the film's normal and the normal within its obtuse angle"}]}